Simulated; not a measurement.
{"formula": "MnNi12Sn3", "space_group": "P4/mmm", "property": "plasma frequency and Fermi velocity", "method": {"name": "r²SCAN", "program": "The DFT code and BoltzTraP2 26.3.1", "known_error": "In our tests on 28 metals, its plasma frequencies missed the measured ones by 13% in the median and were mostly too high, most of all in the magnets Fe and FeSn, at 1.7 and 2.6 times the measured."}, "notes": ["BoltzTraP2 interpolated the bands from 693 irreducible k-points. The sums over the Fermi surface are at 300 K, without spin–orbit coupling. The plasma frequency is Drude's, unscreened. All electrons are taken to have one mean free path λ, which isn't calculated. Correlations that make electrons heavier are left out.", "These are the figures of the magnetic order that is given, and can change much with that order.", "The remaining notes are on the crystal's structure and ground state.", "r²SCAN can give a metal moments that are too large, or that the real one lacks, and can choose the wrong order."], "caution": "The crystal's structure or ground state is in some doubt; see the notes after the results.", "values": {"plasma_frequency_eV": 2.71, "rms_fermi_velocity_1e5_m_per_s": 2.23, "resistivity_times_mean_free_path_1e-16_ohm_m2": 19.5, "lowest_plasma_frequency_eV": 2.26, "highest_plasma_frequency_eV": 2.91, "resistivity_times_mean_free_path_along_best_axis_1e-16_ohm_m2": 17.1, "resistivity_times_mean_free_path_along_worst_axis_1e-16_ohm_m2": 27.5, "spin_polarisation_of_current_percent": 50}, "structure": {"cell": {"a": 3.665, "c": 14.566}, "sites": [["Mn", "1a", 0, 0, 0], ["Ni", "1c", 0.5, 0.5, 0], ["Ni", "1d", 0.5, 0.5, 0.5], ["Ni", "2h", 0.5, 0.5, 0.2466], ["Ni", "4i", 0, 0.5, 0.1165], ["Ni", "4i", 0, 0.5, 0.3722], ["Sn", "1b", 0, 0, 0.5], ["Sn", "2g", 0, 0, 0.2439]], "relaxed_in": "r²SCAN", "starting_structure": "a calculated one from the Alexandria database"}, "ground_state": {"method": "r²SCAN", "program": "dft", "energy_above_hull_meV_per_atom": 19, "magnetic_order": "ferromagnetic", "kind_of_order_is_decided_in_this_method": false}, "notes_on_the_results": {"notes": ["The plasma frequency is 2.91 eV in the ab plane and 2.26 along c, with a root mean square of 2.71.", "The resistivity times λ is 17.1 × 10⁻¹⁶ Ω m² in the ab plane and 27.5 along c, with a harmonic mean of 19.5.", "The mean plasma frequency is 2.34 eV for the majority spin and 1.35 eV for the minority spin, which add in squares. In these sums the two spins have 0.16 and 0.53 states per eV and atom, with root-mean-square velocities of 3.96 and 1.28 × 10⁵ m/s. With one relaxation time, the current's spin polarisation is 50%, in favour of the majority spin.", "The remaining notes are on the crystal's structure and ground state.", "The magnetic order is undecided, since the lowest states are too close to rank with confidence."]}, "run_times": {"this_property": ["r²SCAN single point with band energies, 12 runs (16 atoms, 1,296 k-points, spin-polarised): from 50 s (bands at 231 k-points) to 2.5 min (bands at 160 k-points) on 16 vCPUs, summing to 21 min.", "BoltzTraP2, band interpolation and Boltzmann transport, 4 runs (16 atoms): from 4 s (29 bands, 56 irreducible k-points) to 11 s (29 bands, 693 irreducible k-points) on 4 vCPUs (AMD EPYC), summing to 28 s.", "Together these used 5.5 vCPU-hours."]}}